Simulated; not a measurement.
{"formula": "Ba6P2NS", "space_group": "P2_1/c", "property": "plasma frequency and Fermi velocity", "method": {"name": "r²SCAN+rVV10", "program": "The DFT code and BoltzTraP2 26.3.1", "known_error": "In our tests on 28 metals, its plasma frequencies missed the measured ones by 13% in the median and were mostly too high, most of all in the magnets Fe and FeSn, at 1.7 and 2.6 times the measured."}, "notes": ["BoltzTraP2 interpolated the bands from 1744 irreducible k-points. The sums over the Fermi surface are at 300 K, without spin–orbit coupling. The plasma frequency is Drude's, unscreened. All electrons are taken to have one mean free path λ, which isn't calculated. Correlations that make electrons heavier are left out.", "These are the figures of the magnetic order that is given, and can change much with that order."], "caution": "Some of these results are doubtful; see the notes after them.", "values": {"plasma_frequency_eV": 0.85, "rms_fermi_velocity_1e5_m_per_s": 1.92, "resistivity_times_mean_free_path_1e-16_ohm_m2": 138, "lowest_plasma_frequency_eV": 0.77, "highest_plasma_frequency_eV": 0.99, "resistivity_times_mean_free_path_along_best_axis_1e-16_ohm_m2": 107, "resistivity_times_mean_free_path_along_worst_axis_1e-16_ohm_m2": 171, "spin_polarisation_of_current_percent": 73}, "structure": {"cell": {"a": 7.356, "b": 8.342, "c": 13.063, "beta": 124.1}, "sites": [["Ba", "4e", 0.0986, 0.2047, 0.4348], ["Ba", "4e", 0.2348, 0.6733, 0.434], ["Ba", "4e", 0.3656, 0.0473, 0.233], ["P", "4e", 0.2023, 0.0975, 0.7479], ["N", "2a", 0, 0, 0], ["S", "2d", 0.5, 0, 0.5]], "relaxed_in": "r²SCAN+rVV10", "starting_structure": "a calculated one from the Alexandria database"}, "ground_state": {"method": "r²SCAN+rVV10", "program": "dft", "energy_above_hull_meV_per_atom": 84, "magnetic_order": "ferromagnetic", "kind_of_order_is_decided_in_this_method": false}, "notes_on_the_results": {"notes": ["The plasma frequency is 0.99 eV at 8° from the normal to the bc plane, 0.79 at 8° from c and 0.77 along b, with a root mean square of 0.85.", "The resistivity times λ is 107 × 10⁻¹⁶ Ω m² at 4° from the normal to the bc plane, 154 at 4° from c and 171 along b, with a harmonic mean of 138.", "The mean plasma frequency is 0.80 eV for the majority spin and 0.31 eV for the minority spin, which add in squares. In these sums the two spins have 0.24 and 0.01 states per eV and atom, with root-mean-square velocities of 1.85 and 2.91 × 10⁵ m/s. With one relaxation time, the current's spin polarisation is 73%, in favour of the majority spin.", "In this method it has few carriers, whose number rests on a slight overlap of the bands, so these figures are only rough.", "The remaining notes are on the crystal's structure and ground state.", "The magnetic order is undecided, since a rougher run with opposed spins, which are slight within the atomic spheres, ended near or below parallel spins and wasn't followed up. DFT often gives a metal weak moments that the real one lacks, so this one's may not be real."]}, "run_times": {"this_property": ["r²SCAN+rVV10 single point with band energies, 11 runs (20 atoms, 140 k-points, spin-polarised): from 41 s (bands at 40 k-points) to 3.2 min (bands at 320 k-points) on 16 vCPUs (AMD EPYC), summing to 26 min.", "BoltzTraP2, band interpolation and Boltzmann transport, 5 runs (20 atoms): from 3 s (9 bands, 40 irreducible k-points) to 16 s (10 bands, 1,744 irreducible k-points) on 4 vCPUs (AMD EPYC), summing to 30 s.", "Together these used 6.9 vCPU-hours."]}}